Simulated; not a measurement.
{"series": "Fluorite oxides with 2 Sc on cation sites and 1 anion vacancy, in a cell of 32 formula units, as a (001) film at -2% strain", "what_changes": "the host", "about": "These values are gathered from the members' own records, and the series may have further members that aren't given here. A pair of members is compared in the methods that have both. The methods disagree on it if two put it in opposite orders, each by more than any stated margin, and it's otherwise too close to tell if one is within that margin. Signs are counted likewise. A percentage is null where the mean size is within the margin. Agreement between methods doesn't show that they're right.", "quantities": [{"quantity": "the monoclinic (P2₁/c) phase's energy over that of the polar phase in the film's named orientation, in meV per formula unit", "methods_and_checks": ["DFT, from structures that the learned potential PET-MAD proposed. Each semilocal functional has its own relaxations, and any other method is a single point on those of r²SCAN+rVV10. A film is a bulk cell, strained from its own composition's stress-free polar phase. This phase takes its lowest orientation on that plane in r²SCAN+rVV10, while the polar one that it's set against isn't turned. The other methods mostly keep that orientation, which needn't be their lowest. The nearest checks against measurements follow, for r²SCAN+rVV10. The tetragonal phase's energy over the monoclinic's at 0 K, against the heats of that change in hot HfO2 and ZrO2: 28% too high on 2 values (mark 30%); the change is 98% off. This missed our marks. Whether the dopants with which one lab found a high remanent polarisation (Y, La, Sr, Ba, Nd, Sm and Er) favour polar over monoclinic HfO2, at 6.25%, more than those with a low one (Al, Ga, In, Mg, Co and Ni): 42 of 42 pairs go the right way. This met our marks. The order within either group wasn't tested. Which way HfO2's phases move with more Y, Sr, Ba, Mg or Ce, against experiment: 5 of 6 go the right way. This met our marks. The wrong one is Mg's."], "members": [{"member": "Hf0.5Zr0.5O2", "r²SCAN+rVV10": -28.2, "r²SCAN": -43.2, "PBEsol": -42.9, "LDA": -30.5, "HSE06": -50.0}, {"member": "HfO2", "r²SCAN+rVV10": -34.4, "r²SCAN": -49.7, "PBEsol": -48.3, "LDA": -37.3, "HSE06": -54.0}, {"member": "ZrO2", "r²SCAN+rVV10": -24.3, "r²SCAN": -38.9, "PBEsol": -39.3, "LDA": -25.6, "HSE06": -47.4}], "agreement": {"margin": 2.0, "all methods": {"on_each_member's_sign": {"agree": 3, "disagree": 0}, "on_each_pair's_order": {"agree": 3, "disagree": 0}}, "r²SCAN against r²SCAN+rVV10": {"on_each_member's_sign": {"agree": 3, "disagree": 0}, "on_each_pair's_order": {"agree": 3, "disagree": 0}, "mean_difference": -15.0, "mean_absolute_difference_as_percent_of_the_mean_size": 51.7, "mean_absolute_difference_in_changes_between_members_as_percent_of_their_mean_size": 6.9}, "PBEsol against r²SCAN+rVV10": {"on_each_member's_sign": {"agree": 3, "disagree": 0}, "on_each_pair's_order": {"agree": 3, "disagree": 0}, "mean_difference": -14.5, "mean_absolute_difference_as_percent_of_the_mean_size": 50.2, "mean_absolute_difference_in_changes_between_members_as_percent_of_their_mean_size": 10.9}, "LDA against r²SCAN+rVV10": {"on_each_member's_sign": {"agree": 3, "disagree": 0}, "on_each_pair's_order": {"agree": 3, "disagree": 0}, "mean_difference": -2.17, "mean_absolute_difference_as_percent_of_the_mean_size": 7.5, "mean_absolute_difference_in_changes_between_members_as_percent_of_their_mean_size": 15.8}, "HSE06 against r²SCAN+rVV10": {"on_each_member's_sign": {"agree": 3, "disagree": 0}, "on_each_pair's_order": {"agree": 3, "disagree": 0}, "mean_difference": -21.5, "mean_absolute_difference_as_percent_of_the_mean_size": 74.2, "mean_absolute_difference_in_changes_between_members_as_percent_of_their_mean_size": 34.7}}}, {"quantity": "the tetragonal (P4₂/nmc) phase's energy over that of the polar phase in the film's named orientation, in meV per formula unit", "methods_and_checks": ["DFT, from structures that the learned potential PET-MAD proposed. Each semilocal functional has its own relaxations, and any other method is a single point on those of r²SCAN+rVV10. A film is a bulk cell, strained from its own composition's stress-free polar phase. This phase takes its lowest orientation on that plane in r²SCAN+rVV10, while the polar one that it's set against isn't turned. The other methods mostly keep that orientation, which needn't be their lowest. The nearest checks against measurements follow, for r²SCAN+rVV10. The tetragonal phase's energy over the monoclinic's at 0 K, against the heats of that change in hot HfO2 and ZrO2: 28% too high on 2 values (mark 30%); the change is 98% off. This missed our marks. Whether the dopants with which one lab found a high remanent polarisation (Y, La, Sr, Ba, Nd, Sm and Er) favour polar over monoclinic HfO2, at 6.25%, more than those with a low one (Al, Ga, In, Mg, Co and Ni): 42 of 42 pairs go the right way. This met our marks. The order within either group wasn't tested. Which way HfO2's phases move with more Y, Sr, Ba, Mg or Ce, against experiment: 5 of 6 go the right way. This met our marks. The wrong one is Mg's."], "members": [{"member": "Hf0.5Zr0.5O2", "r²SCAN+rVV10": 24.5, "r²SCAN": 31.2, "PBEsol": 22.4, "LDA": 4.6, "HSE06": 25.7}, {"member": "HfO2", "r²SCAN+rVV10": 51.0, "r²SCAN": 56.8, "PBEsol": 47.0, "LDA": 34.2, "HSE06": 45.5}, {"member": "ZrO2", "r²SCAN+rVV10": -1.3, "r²SCAN": 6.3, "PBEsol": -2.0, "LDA": -24.3, "HSE06": 5.5}], "agreement": {"margin": 2.0, "all methods": {"on_each_member's_sign": {"agree": 2, "disagree": 1}, "on_each_pair's_order": {"agree": 3, "disagree": 0}}, "r²SCAN against r²SCAN+rVV10": {"on_each_member's_sign": {"agree": 2, "disagree": 0, "too_close_to_tell": 1}, "on_each_pair's_order": {"agree": 3, "disagree": 0}, "mean_difference": 6.7, "mean_absolute_difference_as_percent_of_the_mean_size": 26.2, "mean_absolute_difference_in_changes_between_members_as_percent_of_their_mean_size": 3.4}, "PBEsol against r²SCAN+rVV10": {"on_each_member's_sign": {"agree": 2, "disagree": 0, "too_close_to_tell": 1}, "on_each_pair's_order": {"agree": 3, "disagree": 0}, "mean_difference": -2.27, "mean_absolute_difference_as_percent_of_the_mean_size": 8.9, "mean_absolute_difference_in_changes_between_members_as_percent_of_their_mean_size": 6.3}, "LDA against r²SCAN+rVV10": {"on_each_member's_sign": {"agree": 2, "disagree": 0, "too_close_to_tell": 1}, "on_each_pair's_order": {"agree": 3, "disagree": 0}, "mean_difference": -19.9, "mean_absolute_difference_as_percent_of_the_mean_size": 77.7, "mean_absolute_difference_in_changes_between_members_as_percent_of_their_mean_size": 11.9}, "HSE06 against r²SCAN+rVV10": {"on_each_member's_sign": {"agree": 2, "disagree": 0, "too_close_to_tell": 1}, "on_each_pair's_order": {"agree": 3, "disagree": 0}, "mean_difference": 0.833, "mean_absolute_difference_as_percent_of_the_mean_size": 17.6, "mean_absolute_difference_in_changes_between_members_as_percent_of_their_mean_size": 23.5}}}, {"quantity": "the best-oriented polar phase's energy over that of the polar phase in the film's named orientation, in meV per formula unit", "methods_and_checks": ["DFT, from structures that the learned potential PET-MAD proposed. Each semilocal functional has its own relaxations, and any other method is a single point on those of r²SCAN+rVV10. A film is a bulk cell, strained from its own composition's stress-free polar phase. This phase takes its lowest orientation on that plane in r²SCAN+rVV10, while the polar one that it's set against isn't turned. The other methods mostly keep that orientation, which needn't be their lowest. The nearest checks against measurements follow, for r²SCAN+rVV10. The tetragonal phase's energy over the monoclinic's at 0 K, against the heats of that change in hot HfO2 and ZrO2: 28% too high on 2 values (mark 30%); the change is 98% off. This missed our marks. Whether the dopants with which one lab found a high remanent polarisation (Y, La, Sr, Ba, Nd, Sm and Er) favour polar over monoclinic HfO2, at 6.25%, more than those with a low one (Al, Ga, In, Mg, Co and Ni): 42 of 42 pairs go the right way. This met our marks. The order within either group wasn't tested. Which way HfO2's phases move with more Y, Sr, Ba, Mg or Ce, against experiment: 5 of 6 go the right way. This met our marks. The wrong one is Mg's."], "members": [{"member": "Hf0.5Zr0.5O2", "r²SCAN+rVV10": -25.6, "r²SCAN": -24.4, "PBEsol": -24.3, "LDA": -25.9, "HSE06": -28.6}, {"member": "HfO2", "r²SCAN+rVV10": -25.8, "r²SCAN": -24.8, "PBEsol": -24.7, "LDA": -26.0, "HSE06": -34.8}, {"member": "ZrO2", "r²SCAN+rVV10": -25.1, "r²SCAN": -23.8, "PBEsol": -24.0, "LDA": -25.9, "HSE06": -22.3}], "agreement": {"margin": 2.0, "all methods": {"on_each_member's_sign": {"agree": 3, "disagree": 0}, "on_each_pair's_order": {"agree": 0, "disagree": 0, "too_close_to_tell": 3}}, "r²SCAN against r²SCAN+rVV10": {"on_each_member's_sign": {"agree": 3, "disagree": 0}, "on_each_pair's_order": {"agree": 0, "disagree": 0, "too_close_to_tell": 3}, "mean_difference": 1.17, "mean_absolute_difference_as_percent_of_the_mean_size": 4.6, "mean_absolute_difference_in_changes_between_members_as_percent_of_their_mean_size": null}, "PBEsol against r²SCAN+rVV10": {"on_each_member's_sign": {"agree": 3, "disagree": 0}, "on_each_pair's_order": {"agree": 0, "disagree": 0, "too_close_to_tell": 3}, "mean_difference": 1.17, "mean_absolute_difference_as_percent_of_the_mean_size": 4.6, "mean_absolute_difference_in_changes_between_members_as_percent_of_their_mean_size": null}, "LDA against r²SCAN+rVV10": {"on_each_member's_sign": {"agree": 3, "disagree": 0}, "on_each_pair's_order": {"agree": 0, "disagree": 0, "too_close_to_tell": 3}, "mean_difference": -0.433, "mean_absolute_difference_as_percent_of_the_mean_size": 1.7, "mean_absolute_difference_in_changes_between_members_as_percent_of_their_mean_size": null}, "HSE06 against r²SCAN+rVV10": {"on_each_member's_sign": {"agree": 3, "disagree": 0}, "on_each_pair's_order": {"agree": 0, "disagree": 0, "too_close_to_tell": 3}, "mean_difference": -3.07, "mean_absolute_difference_as_percent_of_the_mean_size": 19.3, "mean_absolute_difference_in_changes_between_members_as_percent_of_their_mean_size": null}}}, {"quantity": "the polar phase's gap, in eV", "methods_and_checks": ["DFT, from structures that the learned potential PET-MAD proposed. Each semilocal functional has its own relaxations, and any other method is a single point on those of r²SCAN+rVV10. A film is a bulk cell, strained from its own composition's stress-free polar phase. The gap counts a defect's level. The nearest checks against measurements follow. The HSE06 gap, against a film of Hf0.5Zr0.5O2: 6% too high on 1 value (mark 10%). This met our marks."], "members": [{"member": "Hf0.5Zr0.5O2", "r²SCAN+rVV10": 3.88, "r²SCAN": 3.96, "PBEsol": 3.48, "LDA": 3.44, "HSE06": 5.03}, {"member": "HfO2", "r²SCAN+rVV10": 3.86, "r²SCAN": 3.95, "PBEsol": 3.47, "LDA": 3.41, "HSE06": 5.02}, {"member": "ZrO2", "r²SCAN+rVV10": 3.78, "r²SCAN": 3.85, "PBEsol": 3.38, "LDA": 3.36, "HSE06": 4.91}], "agreement": {"margin": 0.03, "all methods": {"on_each_member's_sign": {"agree": 3, "disagree": 0}, "on_each_pair's_order": {"agree": 2, "disagree": 0, "too_close_to_tell": 1}}, "r²SCAN against r²SCAN+rVV10": {"on_each_member's_sign": {"agree": 3, "disagree": 0}, "on_each_pair's_order": {"agree": 2, "disagree": 0, "too_close_to_tell": 1}, "mean_difference": 0.08, "mean_absolute_difference_as_percent_of_the_mean_size": 2.1, "mean_absolute_difference_in_changes_between_members_as_percent_of_their_mean_size": 20.0}, "PBEsol against r²SCAN+rVV10": {"on_each_member's_sign": {"agree": 3, "disagree": 0}, "on_each_pair's_order": {"agree": 2, "disagree": 0, "too_close_to_tell": 1}, "mean_difference": -0.397, "mean_absolute_difference_as_percent_of_the_mean_size": 10.3, "mean_absolute_difference_in_changes_between_members_as_percent_of_their_mean_size": 10.0}, "LDA against r²SCAN+rVV10": {"on_each_member's_sign": {"agree": 3, "disagree": 0}, "on_each_pair's_order": {"agree": 2, "disagree": 0, "too_close_to_tell": 1}, "mean_difference": -0.437, "mean_absolute_difference_as_percent_of_the_mean_size": 11.4, "mean_absolute_difference_in_changes_between_members_as_percent_of_their_mean_size": 30.0}, "HSE06 against r²SCAN+rVV10": {"on_each_member's_sign": {"agree": 3, "disagree": 0}, "on_each_pair's_order": {"agree": 2, "disagree": 0, "too_close_to_tell": 1}, "mean_difference": 1.15, "mean_absolute_difference_as_percent_of_the_mean_size": 29.9, "mean_absolute_difference_in_changes_between_members_as_percent_of_their_mean_size": 30.0}}}, {"quantity": "the barrier to uniform reversal by the tetragonal structure, in meV per formula unit", "methods_and_checks": ["DFT, from structures that the learned potential PET-MAD proposed. Each semilocal functional has its own relaxations, and any other method is a single point on those of r²SCAN+rVV10. A film is a bulk cell, strained from its own composition's stress-free polar phase. A barrier is its top over the starting state, so it leaves out the larger climb from any lower structure on the way. Barriers have no measured values. The nearest checks against measurements follow, for r²SCAN+rVV10. The steepest slope of a uniform reversal's energy against its polarisation, on the route where it's least, against the coercive fields along c of (111) HfO2 films with Ce, Y or Zr: 7.7 times as large on 5 values (mark 50%). This missed our marks. Films switch by nuclei and moving walls."], "members": [{"member": "Hf0.5Zr0.5O2", "r²SCAN+rVV10": 47.7, "r²SCAN": 48.7, "PBEsol": 44.4, "LDA": 39.1, "HSE06": 44.2}, {"member": "HfO2", "r²SCAN+rVV10": 67.3, "r²SCAN": 68.4, "PBEsol": 62.0, "LDA": 57.7, "HSE06": 60.6}, {"member": "ZrO2", "r²SCAN+rVV10": 31.2, "r²SCAN": 31.7, "PBEsol": 29.2, "LDA": 23.3, "HSE06": 29.5}], "agreement": {"margin": 2.0, "all methods": {"on_each_member's_sign": {"agree": 3, "disagree": 0}, "on_each_pair's_order": {"agree": 3, "disagree": 0}}, "r²SCAN against r²SCAN+rVV10": {"on_each_member's_sign": {"agree": 3, "disagree": 0}, "on_each_pair's_order": {"agree": 3, "disagree": 0}, "mean_difference": 0.867, "mean_absolute_difference_as_percent_of_the_mean_size": 1.8, "mean_absolute_difference_in_changes_between_members_as_percent_of_their_mean_size": 1.7}, "PBEsol against r²SCAN+rVV10": {"on_each_member's_sign": {"agree": 3, "disagree": 0}, "on_each_pair's_order": {"agree": 3, "disagree": 0}, "mean_difference": -3.53, "mean_absolute_difference_as_percent_of_the_mean_size": 7.3, "mean_absolute_difference_in_changes_between_members_as_percent_of_their_mean_size": 9.1}, "LDA against r²SCAN+rVV10": {"on_each_member's_sign": {"agree": 3, "disagree": 0}, "on_each_pair's_order": {"agree": 3, "disagree": 0}, "mean_difference": -8.7, "mean_absolute_difference_as_percent_of_the_mean_size": 17.9, "mean_absolute_difference_in_changes_between_members_as_percent_of_their_mean_size": 4.7}, "HSE06 against r²SCAN+rVV10": {"on_each_member's_sign": {"agree": 3, "disagree": 0}, "on_each_pair's_order": {"agree": 3, "disagree": 0}, "mean_difference": -3.97, "mean_absolute_difference_as_percent_of_the_mean_size": 8.1, "mean_absolute_difference_in_changes_between_members_as_percent_of_their_mean_size": 13.9}}}, {"quantity": "the barrier to uniform reversal across the cation planes, in meV per formula unit", "methods_and_checks": ["DFT, from structures that the learned potential PET-MAD proposed. Each semilocal functional has its own relaxations, and any other method is a single point on those of r²SCAN+rVV10. A film is a bulk cell, strained from its own composition's stress-free polar phase. A barrier is its top over the starting state, so it leaves out the larger climb from any lower structure on the way. Barriers have no measured values. The nearest checks against measurements follow, for r²SCAN+rVV10. The steepest slope of a uniform reversal's energy against its polarisation, on the route where it's least, against the coercive fields along c of (111) HfO2 films with Ce, Y or Zr: 7.7 times as large on 5 values (mark 50%). This missed our marks. Films switch by nuclei and moving walls."], "members": [{"member": "Hf0.5Zr0.5O2", "r²SCAN+rVV10": 133.3, "r²SCAN": 143.0, "PBEsol": 130.9, "LDA": 130.2, "HSE06": 155.1}, {"member": "HfO2", "r²SCAN+rVV10": 146.1, "r²SCAN": 155.9, "PBEsol": 142.6, "LDA": 141.3, "HSE06": 164.1}, {"member": "ZrO2", "note": "Its own record lists a doubt. In LDA the band across the cation planes settled on another way than in r²SCAN+rVV10, so its top (118.3 meV per formula unit) isn't counted as this route's barrier. In r²SCAN+rVV10 the band across the cation planes turns sharply at its highest image, which thus wasn't climbing when the band ended. So that barrier is only that image's height, and may be no saddle's.", "r²SCAN+rVV10": 119.1, "r²SCAN": 129.0, "PBEsol": 118.7, "HSE06": 146.2}], "agreement": {"margin": 2.0, "all methods": {"on_each_member's_sign": {"agree": 3, "disagree": 0}, "on_each_pair's_order": {"agree": 3, "disagree": 0}}, "r²SCAN against r²SCAN+rVV10": {"on_each_member's_sign": {"agree": 3, "disagree": 0}, "on_each_pair's_order": {"agree": 3, "disagree": 0}, "mean_difference": 9.8, "mean_absolute_difference_as_percent_of_the_mean_size": 7.4, "mean_absolute_difference_in_changes_between_members_as_percent_of_their_mean_size": 0.7}, "PBEsol against r²SCAN+rVV10": {"on_each_member's_sign": {"agree": 3, "disagree": 0}, "on_each_pair's_order": {"agree": 3, "disagree": 0}, "mean_difference": -2.1, "mean_absolute_difference_as_percent_of_the_mean_size": 1.6, "mean_absolute_difference_in_changes_between_members_as_percent_of_their_mean_size": 11.5}, "HSE06 against r²SCAN+rVV10": {"on_each_member's_sign": {"agree": 3, "disagree": 0}, "on_each_pair's_order": {"agree": 3, "disagree": 0}, "mean_difference": 22.3, "mean_absolute_difference_as_percent_of_the_mean_size": 16.8, "mean_absolute_difference_in_changes_between_members_as_percent_of_their_mean_size": 33.7}, "LDA against r²SCAN+rVV10": {"on_each_member's_sign": {"agree": 2, "disagree": 0}, "on_each_pair's_order": {"agree": 1, "disagree": 0}, "mean_difference": -3.95, "mean_absolute_difference_as_percent_of_the_mean_size": 2.8, "mean_absolute_difference_in_changes_between_members_as_percent_of_their_mean_size": 13.3}}}, {"quantity": "the barrier on the lowest free path found, in meV per formula unit", "methods_and_checks": ["DFT, from structures that the learned potential PET-MAD proposed. Each semilocal functional has its own relaxations, and any other method is a single point on those of r²SCAN+rVV10. A film is a bulk cell, strained from its own composition's stress-free polar phase. A barrier is its top over the starting state, so it leaves out the larger climb from any lower structure on the way. On a free path the rows of atoms needn't reverse in step, so its barrier depends on the cell's size. The main method is r²SCAN+rVV10. The other methods have only the saddle that is highest in the main one. Barriers have no measured values. The nearest checks against measurements follow, for r²SCAN+rVV10. The steepest slope of a uniform reversal's energy against its polarisation, on the route where it's least, against the coercive fields along c of (111) HfO2 films with Ce, Y or Zr: 7.7 times as large on 5 values (mark 50%). This missed our marks. Films switch by nuclei and moving walls."], "members": [{"member": "Hf0.5Zr0.5O2", "note": "Its own record lists a doubt. In PET-MAD the free path passes through a structure 43 meV per formula unit below both polar states. The barrier that is given counts from the start, and the climb out of that structure is larger.", "r²SCAN+rVV10": 29.2, "r²SCAN": 28.3, "PBEsol": 26.9, "LDA": 30.6, "HSE06": 30.7}, {"member": "HfO2", "note": "Its own record lists a doubt. In PET-MAD the free path passes through a structure 52 meV per formula unit below both polar states. The barrier that is given counts from the start, and the climb out of that structure is larger.", "r²SCAN+rVV10": 29.7, "r²SCAN": 28.8, "PBEsol": 27.3, "LDA": 30.6, "HSE06": 30.8}, {"member": "ZrO2", "note": "Its own record lists a doubt. In PET-MAD the free path passes through a structure 35 meV per formula unit below both polar states. The barrier that is given counts from the start, and the climb out of that structure is larger.", "r²SCAN+rVV10": 26.1, "r²SCAN": 25.8, "PBEsol": 24.5, "HSE06": 28.8}]}, {"quantity": "the polarisation that reverses by the tetragonal structure, in μC/cm²", "methods_and_checks": ["DFT, from structures that the learned potential PET-MAD proposed. Each semilocal functional has its own relaxations, and any other method is a single point on those of r²SCAN+rVV10. A film is a bulk cell, strained from its own composition's stress-free polar phase. The nearest checks against measurements follow, for r²SCAN+rVV10. The polarisation by the tetragonal route, against spontaneous ones inferred from Y-doped HfO2 films: 12% off on 3 values (mark 20%). This met our marks. That polarisation, against √3 times the remanent one of (111) HfO2 films with Ce, Y or Zr: 2.1 times as large on 5 values (mark 20%); the changes are 46% off; 2 of 2 go the right way. This missed our marks. A remanent value counts only the part of a film that is polar and switches."], "members": [{"member": "Hf0.5Zr0.5O2", "r²SCAN+rVV10": 55.8, "r²SCAN": 54.6, "PBEsol": 56.3, "LDA": 57.4}, {"member": "HfO2", "r²SCAN+rVV10": 56.1, "r²SCAN": 54.7, "PBEsol": 56.3, "LDA": 57.9}, {"member": "ZrO2", "r²SCAN+rVV10": 55.7, "r²SCAN": 54.4, "PBEsol": 56.1, "LDA": 56.6}], "agreement": {"margin": 0.3, "all methods": {"on_each_member's_sign": {"agree": 3, "disagree": 0}, "on_each_pair's_order": {"agree": 0, "disagree": 0, "too_close_to_tell": 3}}, "r²SCAN against r²SCAN+rVV10": {"on_each_member's_sign": {"agree": 3, "disagree": 0}, "on_each_pair's_order": {"agree": 0, "disagree": 0, "too_close_to_tell": 3}, "mean_difference": -1.3, "mean_absolute_difference_as_percent_of_the_mean_size": 2.3, "mean_absolute_difference_in_changes_between_members_as_percent_of_their_mean_size": null}, "PBEsol against r²SCAN+rVV10": {"on_each_member's_sign": {"agree": 3, "disagree": 0}, "on_each_pair's_order": {"agree": 0, "disagree": 0, "too_close_to_tell": 3}, "mean_difference": 0.367, "mean_absolute_difference_as_percent_of_the_mean_size": 0.7, "mean_absolute_difference_in_changes_between_members_as_percent_of_their_mean_size": null}, "LDA against r²SCAN+rVV10": {"on_each_member's_sign": {"agree": 3, "disagree": 0}, "on_each_pair's_order": {"agree": 1, "disagree": 0, "too_close_to_tell": 2}, "mean_difference": 1.43, "mean_absolute_difference_as_percent_of_the_mean_size": 2.6, "mean_absolute_difference_in_changes_between_members_as_percent_of_their_mean_size": null}}}, {"quantity": "the polarisation that reverses across the cation planes, in μC/cm²", "methods_and_checks": ["DFT, from structures that the learned potential PET-MAD proposed. Each semilocal functional has its own relaxations, and any other method is a single point on those of r²SCAN+rVV10. A film is a bulk cell, strained from its own composition's stress-free polar phase. The nearest checks against measurements follow, for r²SCAN+rVV10. The polarisation by the tetragonal route, against spontaneous ones inferred from Y-doped HfO2 films: 12% off on 3 values (mark 20%). This met our marks. That polarisation, against √3 times the remanent one of (111) HfO2 films with Ce, Y or Zr: 2.1 times as large on 5 values (mark 20%); the changes are 46% off; 2 of 2 go the right way. This missed our marks. A remanent value counts only the part of a film that is polar and switches."], "members": [{"member": "Hf0.5Zr0.5O2", "r²SCAN+rVV10": 65.9, "r²SCAN": 66.5, "PBEsol": 65.8, "LDA": 66.7}, {"member": "HfO2", "r²SCAN+rVV10": 66.6, "r²SCAN": 67.4, "PBEsol": 66.5, "LDA": 67.0}, {"member": "ZrO2", "r²SCAN+rVV10": 65.1, "r²SCAN": 65.8, "PBEsol": 65.3, "LDA": 66.8}], "agreement": {"margin": 0.3, "all methods": {"on_each_member's_sign": {"agree": 3, "disagree": 0}, "on_each_pair's_order": {"agree": 0, "disagree": 0, "too_close_to_tell": 3}}, "r²SCAN against r²SCAN+rVV10": {"on_each_member's_sign": {"agree": 3, "disagree": 0}, "on_each_pair's_order": {"agree": 3, "disagree": 0}, "mean_difference": 0.7, "mean_absolute_difference_as_percent_of_the_mean_size": 1.1, "mean_absolute_difference_in_changes_between_members_as_percent_of_their_mean_size": 13.3}, "PBEsol against r²SCAN+rVV10": {"on_each_member's_sign": {"agree": 3, "disagree": 0}, "on_each_pair's_order": {"agree": 3, "disagree": 0}, "mean_difference": 0.0, "mean_absolute_difference_as_percent_of_the_mean_size": 0.2, "mean_absolute_difference_in_changes_between_members_as_percent_of_their_mean_size": 20.0}, "LDA against r²SCAN+rVV10": {"on_each_member's_sign": {"agree": 3, "disagree": 0}, "on_each_pair's_order": {"agree": 0, "disagree": 0, "too_close_to_tell": 3}, "mean_difference": 0.967, "mean_absolute_difference_as_percent_of_the_mean_size": 1.5, "mean_absolute_difference_in_changes_between_members_as_percent_of_their_mean_size": 86.7}}}]}